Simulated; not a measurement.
{"step": "SiF2N(CH3)2* → SiFN(CH3)2* + F*", "face": "HfSi(210)", "about": "Part of a network of reactions for the thermal atomic layer deposition of HfSi on itself. The slab was cut from the crystal at rev-vdW-DF2's lattice (a = 6.878, b = 3.778, c = 5.234 Å), and is 6.0 Å thick, with its lowest 42% of atoms held and Si outermost. In rev-vdW-DF2 it had the lowest surface energy of 39 endings of 9 low-index faces that aren't polar, each in its smallest cell, at chemical potentials midway between those of the film's equilibria with its two neighbouring solids. In rev-vdW-DF2's tests of this slab with Cl, CO and an adatom, a finer k-mesh than the energies' moved an energy of adsorption by up to 0.004 eV (0.2%), a wider cell (where the site was the same) by 0.009 eV (0.5%), and more held layers by 0.07 eV (4.1%), where the percentages are of those energies' mean size.", "method": "Plane-wave PAW DFT in our DFT code. rev-vdW-DF2 made the structures and vibrations, from starts that learned potentials proposed, and r²SCAN+rVV10, optB88-vdW and RPBE are single points on those structures. optB88-vdW is close kin to rev-vdW-DF2, so their agreement shows little, and RPBE has no dispersion, so it binds large fragments too weakly. A star marks what is adsorbed. Each fragment is alone in its cell on a clean face, where a film that grows is crowded and rough. Energies are electronic, with no zero-point energy unless they say so. The slab is Hf24Si24, with its lowest 20 atoms held, in a cell of 1.07 nm² by 25 Å, with a dipole correction. Its k-mesh is 2×2 shifted for structures and 3×3 for energies, which are extrapolated from a Gaussian smearing of 0.2 eV. Each energy had a search for lower electronic states. rev-vdW-DF2's also tested for a magnet, and the other methods have spin only where it found one. Wavenumbers are with the slab held still, so by the reduced mass the stretch of a bond to one of its atoms is too low, by up to about half where that atom is much the lighter. Reactants and products are each at their lowest found, and apart, from runs that aren't among those timed here. Atoms count as bonded within 1.22 times the sum of their covalent radii plus 0.1 Å, and hollows of different stacking aren't told apart.", "search": "The learned potential PET-MAD began 18 scans and 40 guesses with the bonds half made, and refined the lowest, which it also tried at 24 other places. Another learned potential climbed from 32 copies of the lowest tops. DFT tried 2 of the lowest paths, and a lower one may exist. Moves between sites and conformers are taken to be faster than the step. One calculator jumped between all these structures, which is the likely cause of any warning on its trajectory's energy.", "known_errors": ["Against 15 barriers of small molecules on Ru, Rh, Ir and NiAl, derived from measurements (three are those of functionals that match molecular beams, one of them RPBE), the mean absolute error was 0.41 eV (46% of the mean size) in rev-vdW-DF2, 0.50 (55%) in r²SCAN+rVV10, 0.35 (39%) in optB88-vdW and 0.16 (18%) in RPBE. On average rev-vdW-DF2 put the 7 from the gas 0.56 eV (77%) too low, the 5 splittings on the surface 0.29 eV (31%) too low and the 3 recombinations 0.28 eV (22%) too high. In rev-vdW-DF2, 29 differences between them of over 0.2 eV (0.87 on average) were 58% off, and 86% had the right sign. So rev-vdW-DF2 missed our pass mark (0.2 eV and 25%, with differences under 50% off and 85% right in sign). RPBE met it. Trends between faces are barely tested. No measured case had a halogen, a precursor or a large ligand, or was on Mo or a silicide.", "A random 162 steps were searched again on PET-MAD alone, about three times as hard and from another seed. In rev-vdW-DF2 its top was over 0.1 eV lower (about 14% of a typical barrier) in 24, and that much higher in 11. Only 10 of the lower ones were converged saddles that lead to the products, and those were at most 0.5 eV lower.", "As a test of the program alone, VASP made r²SCAN+rVV10 single points on the same structures for 1099 steps of smaller fragments without spin. Its barriers differed from our DFT code's by a mean 0.004 eV (0.6% of their mean size), and by at most 0.03."], "outcome": "The top is a saddle that was converged on DFT's forces, with a negative curvature along its mode. DFT relaxations from its two sides gave the structures before and after it. Those could stop at 0.05 eV/Å, so either may be a shelf and no true minimum.", "top_above_the_reactants_eV": {"rev-vdW-DF2": 0.27, "r²SCAN+rVV10": 0.39, "optB88-vdW": 0.27, "RPBE": 0.26, "range": "0.13 eV, 44% of their mean size (0.12 eV without RPBE)"}, "reaction_energy_eV": {"rev-vdW-DF2": -0.2, "r²SCAN+rVV10": -0.15, "optB88-vdW": -0.19, "RPBE": -0.34, "range": "0.19 eV, 86% of their mean size (0.05 eV without RPBE)", "signs": "agree"}, "rates": {"about": "By transition-state theory, at kT/h over the highest in free energy of the top and the two sides, with no tunnelling, diffusion or count of equivalent paths. Where two fragments meet, a constant is per site, and is to be multiplied by both coverages. The adsorbate's atoms vibrate harmonically on a rigid slab, with imaginary modes and those under 50 cm⁻¹ raised to that, which understates the entropy of what is loosely bound.", "°C": [200, 300, 400], "forward": {"rev-vdW-DF2_zero_point_change_to_the_top_eV": -0.03, "rev-vdW-DF2_prefactor_over_the_top_at_300_°C_per_s": "8.6e+12", "log10_rate_constant_per_s": {"rev-vdW-DF2": [10.3, 10.8, 11.2], "r²SCAN+rVV10": [9.1, 9.8, 10.3], "optB88-vdW": [10.4, 10.9, 11.2], "RPBE": [10.5, 10.9, 11.3], "range": [1.4, 1.1, 1.0], "range_without_RPBE": [1.3, 1.1, 0.9]}}, "backward": {"rev-vdW-DF2_zero_point_change_to_the_top_eV": -0.01, "rev-vdW-DF2_prefactor_over_the_top_at_300_°C_per_s": "2.8e+12", "log10_rate_constant_per_s": {"rev-vdW-DF2": [7.6, 8.4, 9.0], "r²SCAN+rVV10": [6.8, 7.8, 8.5], "optB88-vdW": [7.7, 8.5, 9.1], "RPBE": [6.2, 7.3, 8.1], "range": [1.5, 1.2, 1.0], "range_without_RPBE": [0.9, 0.7, 0.6]}}}, "in_rev-vdW-DF2": {"apart": {"SiF2N(CH3)2*": "N to 1 Hf; Si to 2 Hf; F to 1 Hf", "SiFN(CH3)2*": "N to 1 Hf; Si to 2 Hf and 1 Si", "F*": "F to 1 Hf"}, "along_the_path": {"before": {"eV_against_the_top_on_the_structures_mesh": -0.28, "parting_Si10–F11_Å": 1.73, "bonded": "N to 1 Hf; Si to 2 Hf; F to 1 Hf"}, "top": {"eV_against_the_top_on_the_structures_mesh": 0.0, "parting_Si10–F11_Å": 2.35, "bonded": "N to 1 Hf; Si to 2 Hf; F to 1 Hf"}, "after": {"eV_against_the_top_on_the_structures_mesh": -0.56, "parting_Si10–F11_Å": 4.3, "bonded": "N to 1 Hf; Si to 2 Hf and 1 Si; F to 1 Hf"}}, "at_the_top": {"bonds_to_the_slab_Å": {"N5–Hf(s)": [2.41], "Si10–Hf(s)": [2.57, 3.18], "F11–Hf(s)": [2.04]}, "own_bonds_Å": {"C1–N5": 1.49, "N5–C6": 1.49, "N5–Si10": 1.85, "Si10–F12": 1.62}, "bader_charge_e": -0.9, "bader_charges_e": {"C1": 0.27, "N5": -1.4, "C6": 0.28, "Si10": 1.46, "F11": -0.76, "F12": -0.86}, "work_function_eV": {"clean": 4.4, "with_it": 4.28}, "d_band_centre_of_the_bonded_atoms_when_clean_eV": 1.4, "largest_move_of_a_slab_atom_Å": 0.33, "wavenumbers_cm-1": "167i 72 86 96 135 160 170 186 198 210 226 260 299 391 430 480 552 802 873 996 1076 1079 1139 1202 1384 1412 1426 1432 1445 1450 2911 2916 2979 2982 3014 3021", "structure_Å": "C1 0.00 0.00 2.93; H2 -0.99 0.49 2.95; H3 0.75 0.73 2.59; H4 0.26 -0.34 3.94; N5 -0.06 -1.16 1.98; C6 -0.97 -2.17 2.59; H7 -1.03 -3.06 1.96; H8 -0.61 -2.46 3.59; H9 -1.98 -1.73 2.69; Si10 1.63 -1.79 1.56; F11 1.52 -4.13 1.77; F12 2.30 -1.80 3.04; Hf(s) -0.54 -0.31 -0.22; Hf(s) 2.46 -1.63 -0.87; Hf(s) 1.79 -4.83 -0.13"}}, "run_times": ["a search for a fragment's poses with the learned potential PET-MAD (60 atoms): 293 s on 16 vCPUs (AMD EPYC).", "a search for a step's saddles with the learned potential PET-MAD (60 atoms): 619 s on 16 vCPUs (AMD EPYC).", "rev-vdW-DF2 search for a saddle and its ends in our DFT code, with the learned potential PET-MAD choosing the steps (60 atoms): 443 s on 16 vCPUs (AMD EPYC).", "rev-vdW-DF2 relaxation of a slab in our DFT code (48 atoms): 69 s on 16 vCPUs (Intel Xeon).", "rev-vdW-DF2 single point on a slab in our DFT code, with a search for lower electronic states, 3 runs (48 to 60 atoms): 46 to 240 s each on 16 vCPUs (AMD EPYC).", "r²SCAN+rVV10 single point on a slab in our DFT code, with a search for lower electronic states, 2 runs (48 to 60 atoms): 94 to 252 s each on 16 vCPUs (AMD EPYC, Intel Xeon).", "optB88-vdW single point on a slab in our DFT code, with a search for lower electronic states, 2 runs (48 to 60 atoms): 55 to 99 s each on 16 vCPUs (Intel Xeon).", "RPBE single point on a slab in our DFT code, with a search for lower electronic states, 2 runs (48 to 60 atoms): 33 to 37 s each on 16 vCPUs (AMD EPYC).", "searches for saddles and their ends with a learned potential, and not DFT (60 atoms): 23 s on one shared H100.", "rev-vdW-DF2 force constants of an adsorbate by finite differences in our DFT code, 2 runs (60 atoms): 423 to 1,524 s each on 16 vCPUs (AMD EPYC, Intel Xeon)."]}